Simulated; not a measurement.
{"formula": "C14H12CoN4O2", "space_group": "C2/c", "property": "electric field gradients and quadrupole couplings", "method": {"name": "r²SCAN+rVV10", "program": "dft", "known_error": "In our tests on 74 crystals, none a known magnet or with a U, 83 quadrupole couplings lay typically 10% from the measured ones, but small ones can be far off, and in four salts with nearly degenerate d orbitals Fe's Mössbauer splittings were mostly 1.6 to 3 times too large."}, "notes": ["The gradients are for atoms at rest. Vzz is the tensor's principal value of largest size. A coupling is the size of eQVzz/h, for the isotope's tabulated quadrupole moment Q (Stone, IAEA, INDC(NDS)-0833, 2021). A site's number counts its element's sites in the structure's order.", "The gradients are those of the magnetic state, whose order, uneven filling of the orbitals or slight distortion can give a site a gradient or an asymmetry that the structure's symmetry forbids. Where it makes a site's atoms differ, the largest is given. An NQR line leaves out the hyperfine field of that order, which would split it.", "Our tests had no ²H, and no ¹⁴N in a molecule. Where water or a CH₃, NH₃ or NH₄ group turns, a measured coupling is an average, and can be far smaller.", "The remaining notes are on the crystal's structure and ground state.", "Without a U, the gap in r²SCAN+rVV10 of a compound with moments on an open d shell can be several times too narrow.", "r²SCAN+rVV10 can choose the wrong magnetic order, or give one to a crystal that really has none."], "caution": "Some of these results are doubtful; see the notes after them.", "values": {"sites": {"Co": {"Vzz_1e21_V_per_m2": 7.54, "asymmetry": 0.12, "Vzz_axis": "along b", "isotope": "59Co", "quadrupole_coupling_size_MHz": 76.6, "highest_NQR_line_MHz": 16.4}, "C1": {"Vzz_1e21_V_per_m2": 2.99, "asymmetry": 0.89}, "C2": {"Vzz_1e21_V_per_m2": 2.66, "asymmetry": 0.13}, "C3": {"Vzz_1e21_V_per_m2": -3.02, "asymmetry": 0.12}, "C4": {"Vzz_1e21_V_per_m2": 3.0, "asymmetry": 0.88}, "C5": {"Vzz_1e21_V_per_m2": 4.06, "asymmetry": 0.12}, "C6": {"Vzz_1e21_V_per_m2": 2.81, "asymmetry": 0.0}, "C7": {"Vzz_1e21_V_per_m2": -1.17, "asymmetry": 0.72}, "O": {"Vzz_1e21_V_per_m2": 9.62, "asymmetry": 0.08, "isotope": "17O", "quadrupole_coupling_size_MHz": 5.95, "highest_NQR_line_MHz": 1.78}, "N1": {"Vzz_1e21_V_per_m2": -5.92, "asymmetry": 0.05, "isotope": "14N", "quadrupole_coupling_size_MHz": 2.93, "highest_NQR_line_MHz": 2.23}, "N2": {"Vzz_1e21_V_per_m2": 1.22, "asymmetry": 0.29, "isotope": "14N", "quadrupole_coupling_size_MHz": 0.604, "highest_NQR_line_MHz": 0.497}, "H1": {"Vzz_1e21_V_per_m2": 2.77, "asymmetry": 0.08, "isotope": "2H", "quadrupole_coupling_size_MHz": 0.191, "highest_NQR_line_MHz": 0.147}, "H2": {"Vzz_1e21_V_per_m2": 2.91, "asymmetry": 0.08, "isotope": "2H", "quadrupole_coupling_size_MHz": 0.201, "highest_NQR_line_MHz": 0.154}, "H3": {"Vzz_1e21_V_per_m2": 2.8, "asymmetry": 0.07, "isotope": "2H", "quadrupole_coupling_size_MHz": 0.194, "highest_NQR_line_MHz": 0.149}, "H4": {"Vzz_1e21_V_per_m2": 2.72, "asymmetry": 0.05, "isotope": "2H", "quadrupole_coupling_size_MHz": 0.188, "highest_NQR_line_MHz": 0.144}, "H5": {"Vzz_1e21_V_per_m2": 2.7, "asymmetry": 0.03, "isotope": "2H", "quadrupole_coupling_size_MHz": 0.187, "highest_NQR_line_MHz": 0.142}, "H6": {"Vzz_1e21_V_per_m2": 2.81, "asymmetry": 0.06, "isotope": "2H", "quadrupole_coupling_size_MHz": 0.194, "highest_NQR_line_MHz": 0.149}}}, "structure": {"cell": {"a": 16.674, "b": 4.362, "c": 18.502, "beta": 96.24}, "sites": [["Co", "4e", 0, 0.0458, 0.25], ["C", "8f", 0.0451, 0.3497, 0.3896], ["C", "8f", 0.0894, 0.4729, 0.9414], ["C", "8f", 0.1134, 0.2887, 0.6554], ["C", "8f", 0.1442, 0.3861, 0.3124], ["C", "8f", 0.1638, 0.355, 0.9274], ["C", "8f", 0.1915, 0.433, 0.8613], ["C", "8f", 0.2134, 0.1603, 0.9818], ["O", "8f", 0.152, 0.4407, 0.6178], ["N", "8f", 0.0713, 0.2824, 0.3253], ["N", "8f", 0.0757, 0.1385, 0.6931], ["H", "8f", -0.0134, 0.2567, 0.3981], ["H", "8f", 0.0666, 0.4263, 0.9929], ["H", "8f", 0.1639, 0.3197, 0.2607], ["H", "8f", 0.1766, 0.0807, 0.0235], ["H", "8f", 0.2354, -0.0393, 0.9544], ["H", "8f", 0.2495, 0.3504, 0.8481]], "relaxed_in": "r²SCAN+rVV10", "starting_structure": "a measured one from the Crystallography Open Database"}, "ground_state": {"method": "r²SCAN+rVV10", "program": "dft", "energy_above_hull_meV_per_atom": 192, "magnetic_order": "ferromagnetic", "kind_of_order_is_decided_in_this_method": false}, "notes_on_the_results": {"notes": ["By Löwdin's projections, Co's d orbitals hold 7.27 electrons, and dxy + dx²−y² − (dxz + dyz)/2 − dz² is +0.07, with z along the axis of Vzz. These counts move charge from anions to cations, so they compare only between sites with like neighbours, and to about 0.03 electron. A positive imbalance makes Vzz more positive, but uneven p orbitals, which aren't counted, often outweigh it.", "Where the asymmetry is near 1, Vzz's sign and axis say little.", "The remaining notes are on the crystal's structure and ground state.", "Its volume ends 9% smaller and its cell's b ends 10% shorter than in the measured structure from which it began. The calculation leaves out thermal and zero-point expansion.", "The magnetic order is undecided, since the lowest states are too close to rank with confidence.", "The gap depends on the order: in r²SCAN+rVV10 and on the same k-points, another state, with opposed spins and no net moment, has a gap that is 0.13 eV wider."]}, "run_times": {"this_property": ["r²SCAN+rVV10 single point with electric field gradients (66 atoms, 80 k-points, spin-polarised): 1.7 min on 16 vCPUs (AMD EPYC).", "r²SCAN+rVV10 single point (66 atoms, 80 k-points, spin-polarised): 1.9 min on 16 vCPUs (AMD EPYC).", "Together these used 57 vCPU-minutes."]}}